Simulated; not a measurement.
{"formula": "Rb4Na2BiP", "space_group": "P-6m2", "property": "band gap", "method": {"name": "HSE06, without phonons or spin–orbit coupling, but for the values that name the coupling", "program": "dft", "known_error": "In our tests on 27 semiconductors to which it gave under 1 eV, HSE06 missed the measured gap by 0.2 eV on average."}, "notes": ["The change that spin–orbit coupling makes to the gap is from HSE06 made self-consistent with it.", "In our tests on 16 gaps under 4 eV, HSE06 with the coupling was 0.2 eV narrower than measured on average, and it can be 1 eV narrower in an ionic crystal."], "caution": "Some of these results are doubtful; see the notes after them.", "values": {"band_gap_eV": 0.44, "gap_type": "direct", "valence_top_at": "Γ", "conduction_bottom_at": "Γ", "least_direct_gap_eV": 0.44, "band_gap_with_spin_orbit_eV": 0.0}, "structure": {"cell": {"a": 5.545, "c": 11.322}, "sites": [["Rb", "2g", 0, 0, 0.3456], ["Rb", "2h", "1/3", "2/3", 0.1764], ["Na", "1e", "2/3", "1/3", 0], ["Na", "1f", "2/3", "1/3", 0.5], ["Bi", "1a", 0, 0, 0], ["P", "1d", "1/3", "2/3", 0.5]], "relaxed_in": "r²SCAN+rVV10", "starting_structure": "a calculated one from the Open Quantum Materials Database"}, "ground_state": {"method": "r²SCAN+rVV10", "program": "dft", "energy_above_hull_meV_per_atom": 30, "band_gap_eV": 0.32, "band_gap_with_spin_orbit_eV": 0.0, "magnetic_order": "none"}, "notes_on_the_results": {"notes": ["With the coupling, any gap is under 0.05 eV."]}, "run_times": {"this_property": ["HSE06 single point with band energies, 2 runs (8 atoms): 20 s (32 k-points, bands at 2 k-points) and 23 s (75 k-points, bands at 5 k-points) on 16 vCPUs (Intel Xeon).", "HSE06+SOC single point with band energies (8 atoms, 32 k-points, bands at 1 k-point): 2.4 min on 16 vCPUs (Intel Xeon).", "Together these used 50 vCPU-minutes."]}}